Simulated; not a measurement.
{"formula": "TlBiTe2", "space_group": "R-3m", "property": "point defect", "of": {"defect": "interstitial H"}, "method": {"name": "HSE06 supercell at one k-point, with the atoms held where r²SCAN+rVV10 left them after a search in PBEsol, and corrected for its size", "program": "VASP 6.6.1, with our DFT code for the band gap and the permittivities, and pydefect 0.10.1 for the correction", "known_error": "Hydrogen's levels were 0.09 eV from measured ones on average in eight semiconductors."}, "notes": ["Charges from +1 to −1 were calculated, in a supercell of 48 atoms whose images lie 12.2 Å apart. There, at one mean-value k-point, away from Γ, VASP relaxed ten defect structures with PBEsol, and then, with r²SCAN+rVV10, the best at each charge that the defect held. A relaxation stops, often at its first step in the second functional, once it is predicted to gain under 4 meV more in the first or 8 meV in the second, and that gain is counted. One that runs out of steps may have up to 50 meV left. The size correction (after Kumagai and Oba) uses a static permittivity of 65 to 114 by axis.", "Only its likeliest places were calculated, so a lower one may have been missed. Only the nearest neighbours are listed, so longer bonds may be left out.", "The remaining notes are on the crystal's structure and ground state.", "Without spin–orbit coupling, the gap in r²SCAN+rVV10 of a compound of Pb, Bi or Po can be far wider than the real one, as it is in PbTe and Bi₂Te₃.", "With spin–orbit coupling a gap in r²SCAN+rVV10 is usually too narrow, so it needn't be nearer the real one than the gap without."], "caution": "Some of these results are doubtful; see the notes after them.", "structure": {"cell": {"a": 4.522, "c": 23.504}, "sites": [["Tl", "3a", 0, 0, 0], ["Bi", "3b", 0, 0, 0.5], ["Te", "6c", 0, 0, 0.242]], "relaxed_in": "r²SCAN+rVV10", "starting_structure": "a calculated one from the Materials Project"}, "values": {"host_band_gap_eV": 0.67, "stable_charges": [1, -1], "further_charges_may_be_stable": true, "transition_levels": [{"charges": "+1/-1", "above_valence_band_eV": 0.6, "below_conduction_band_eV": 0.07}]}, "ground_state": {"method": "r²SCAN+rVV10", "program": "our DFT code", "energy_above_hull_meV_per_atom": 0, "magnetic_order": "none"}, "notes_on_the_results": {"notes": ["VASP then ran HSE06 on two of the defect's structures and on the perfect cell, with the atoms held. Those are the states that were stable in r²SCAN or might become so, and the hybrid hasn't tested any other charge. The valence-band top is the perfect cell's highest level, moved by r²SCAN's step from its k-point to the true top, and the gap of 0.7 eV is HSE06's by our DFT code. Spin–orbit coupling is left out, and may narrow that gap by up to about 1 eV.", "As the Fermi level rises through the gap, the defect's charge goes from +1 to −1. (+1/−1) lies 0.60 eV above the valence-band top and 0.07 eV below the conduction-band bottom. It takes more than one electron at once, but there the charge 0 lies 0.06 eV higher by a hydrogen-like estimate, so near that a negative U isn't shown.", "Counting from the valence-band top, the study from r²SCAN+rVV10's energies, in the same gap, has (+1/−1) at 0.50 eV.", "At a charge of +1, it has 1 Te at 1.72 Å. At a charge of −1, it has 1 Bi at 1.93 Å, and one Bi atom has moved 0.8 Å towards it.", "The level (+1/−1) lies so near the conduction-band bottom that the charge −1 may not be stable."]}, "run_times": {"this_property": ["Our DFT code, r²SCAN single point, 2 runs (4 atoms): 7 s (64 k-points) and 10 s (256 k-points) on 4 vCPUs (AMD EPYC).", "Our DFT code, r²SCAN single point with band energies, 3 runs (4 atoms, 196 k-points): from 5 s (bands at 11 k-points) to 15 s (bands at 98 k-points) on 4 vCPUs (AMD EPYC), summing to 27 s.", "Our DFT code, HSE06 single point with band energies (4 atoms, 108 k-points, bands at 2 k-points): 33 s on 16 vCPUs (AMD EPYC).", "Our DFT code, r²SCAN single point with band energies (4 atoms, 196 k-points, bands at 4 k-points): 8 s on 4 vCPUs (Intel Xeon 6975P-C).", "Our DFT code, r²SCAN DFPT Γ-point phonons, permittivity and Born charges with their ground state (4 atoms, 256 k-points, further k-points of its own for the field's response): 3.3 min on 4 vCPUs (Intel Xeon Platinum 8175M).", "pydefect, finite-size charge corrections, 12 runs: 2 to 3 s each on 4 vCPUs, summing to 29 s.", "Its runs, timed or not, include those on the perfect crystal, and the semilocal search for the defect's structures."]}}